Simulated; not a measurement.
{"formula": "TiCoPtZn", "space_group": "F-43m", "property": "orbital make-up of the electronic states", "method": {"name": "r²SCAN, with Löwdin's projections of the states", "program": "our DFT code", "known_error": "In our tests on 61 crystals, our DFT code and VASP agreed within 0.05 eV on a centre and 1 point on a share nine times in ten, but another choice of orbitals often changes a share by 10 to 60% of itself, and typically moves a centre by 0.1 eV, or by 0.3 for an early metal's d and 0.7 for a metal's p."}, "notes": ["Our DFT code projects the states on free atoms' orbitals, made orthogonal by Löwdin's method, and our own script averages over energy, so counts and shares are approximate.", "A shell's centre is the mean energy of the middle 80% of its filled states, over all its element's atoms, and its marks are the means around their 10% and 90% points. Its count includes its share of the bonds, so a formally empty shell has one too.", "In our tests against measurement (in arXiv:1505.05245 and arXiv:2007.11150), r²SCAN put the d states of Zn and Cd 1.6 to 3.2 eV too high.", "Energies are from the Fermi level, and states are counted down to −12 eV, or −17 for Ti 3d and Zn 3d. A shell may have gaps between its marks, so its centre is a mean and needn't be a level. Weight in a distant band can pull a mark far out, and the centre too.", "Densities of states are of both spins, and are converged to about 5%, except beside narrow peaks and in dips. Those at the Fermi level are averaged over about 0.1 eV, so beside a steep edge they take in its tail.", "The rest of the states lies in shells that aren't named, such as most elements' outer s, or in no orbital, as between the atoms. Most metals' empty p shells aren't projected on, so their neighbours' counts and shares take in part of that weight.", "These states are calculated without spin–orbit coupling, which would split Pt 5d.", "The remaining notes are on the crystal's structure and ground state.", "r²SCAN can give a metal moments that are too large, or that the real one lacks, and can choose the wrong order."], "values": {"filled_shells": {"Ti 3d": {"electrons_per_atom": 3.0, "centre_eV": -2.49, "lower_mark_eV": -5.6, "upper_mark_eV": -0.5}, "Co 3d": {"electrons_per_atom": 7.9, "centre_eV": -2.21, "lower_mark_eV": -4.1, "upper_mark_eV": -1.0}, "Pt 5d": {"electrons_per_atom": 9.0, "centre_eV": -4.23, "lower_mark_eV": -6.1, "upper_mark_eV": -2.5}, "Zn 3d": {"electrons_per_atom": 10.0, "centre_eV": -7.34, "lower_mark_eV": -7.5, "upper_mark_eV": -6.3}}, "states_at_the_fermi_level_per_eV_per_atom": 0.32, "mean_states_per_eV_per_atom_in_ranges_from_the_fermi_level": {"−1.5 to 0 eV": 0.75, "−0.3 to 0 eV": 0.32, "0 to 0.3 eV": 0.33, "0 to 1.5 eV": 0.62}, "shares_at_the_fermi_level_percent": {"Ti 3d": 47, "Co 3d": 17, "Pt 5d": 11, "Zn 3d": 1, "the rest": 24}, "states_at_the_fermi_level_per_eV_per_atom_of_its_element": {"Ti 3d": 0.6, "Co 3d": 0.22, "Pt 5d": 0.14, "Zn 3d": 0.009}}, "structure": {"cell": {"a": 6.036}, "sites": [["Ti", "4a", 0, 0, 0], ["Co", "4c", 0.25, 0.25, 0.25], ["Pt", "4d", 0.75, 0.75, 0.75], ["Zn", "4b", 0.5, 0.5, 0.5]], "relaxed_in": "r²SCAN", "starting_structure": "a calculated one from the Alexandria database"}, "ground_state": {"method": "r²SCAN", "program": "our DFT code", "energy_above_hull_meV_per_atom": 0, "magnetic_order": "antiferromagnetic"}, "notes_on_the_results": {"notes": ["Within 1.5 eV of the Fermi level the density of states, per eV and atom and averaged over about 0.1 eV, is highest (1.69) at the lower end of that range. Within 1.5 eV of the Fermi level it is lowest (0.26) at +0.80 eV."]}, "run_times": {"this_property": ["Our DFT code, r²SCAN single point with density of states (8 atoms, 384 k-points, 2,475-point k-mesh for the density of states, spin-polarised): 69 s on 16 vCPUs (Intel Xeon)."]}}